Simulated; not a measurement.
{"fragment": "NH2", "formula": "H2N", "face": "NiSi(111)", "about": "Part of a network of reactions for the thermal atomic layer deposition of NiSi on itself. The slab was cut from the crystal at rev-vdW-DF2's lattice (a = 5.156, b = 3.364, c = 5.600 Å), and is 8.2 Å thick, with its lowest 57% of atoms held and Ni and Si outermost. In rev-vdW-DF2 it had the lowest surface energy, by only 1 to 3%, of 39 endings of 9 low-index faces that aren't polar, each in its smallest cell, at chemical potentials midway between those of the film's equilibria with its two neighbouring solids. In rev-vdW-DF2's tests of this slab with Cl, CO and an adatom, a finer k-mesh than the energies' moved an energy of adsorption by up to 0.01 eV (0.8%), a wider cell (where the site was the same) by 0.009 eV (0.7%), and more held layers by 0.03 eV (2.3%), where the percentages are of those energies' mean size.", "method": "Plane-wave PAW DFT. rev-vdW-DF2 made the structures and vibrations, from starts that learned potentials proposed, and r²SCAN+rVV10, optB88-vdW and RPBE are single points on those structures. optB88-vdW is close kin to rev-vdW-DF2, so their agreement shows little, and RPBE has no dispersion, so it binds large fragments too weakly. A star marks what is adsorbed. Each fragment is alone in its cell on a clean face, where a film that grows is crowded and rough. Energies are electronic, with no zero-point energy unless they say so. The slab is Ni42Si48, with its lowest 51 atoms held, in a cell of 1.16 nm² by 25 Å, with a dipole correction. Its k-mesh is 2×2 shifted for structures and 3×3 shifted for energies, which are extrapolated from a Gaussian smearing of 0.2 eV. Each energy had a search for lower electronic states. rev-vdW-DF2's also tested for a magnet, and the other methods have spin only where it found one. Free molecules and solids were relaxed in rev-vdW-DF2 too, in cells and meshes of their own, and each method has one cutoff for them and the slab. Atoms count as bonded within 1.22 times the sum of their covalent radii plus 0.1 Å, and hollows of different stacking aren't told apart. Wavenumbers are with the slab held still, so by the reduced mass the stretch of a bond to one of its atoms is too low, by up to about half where that atom is much the lighter.", "search": "The learned potential PET-MAD relaxed 32 starts, which were made by docking it at random sites. It then tried 16 changes to the lowest. Another learned potential relaxed 96 more starts. DFT relaxed 5 of the proposed structures.", "known_errors": ["Against 9 binding energies of H, O and small molecules on Ru, Rh and Ir, derived from measurements, the mean absolute error was 0.33 eV (29% of the mean size) in rev-vdW-DF2, 0.49 (43%) in r²SCAN+rVV10, 0.33 (29%) in optB88-vdW and 0.29 (25%) in RPBE. In rev-vdW-DF2, all of them were too strong. RPBE's error is mostly that of NH₃ and two alkanes, which it binds too weakly or not at all. In rev-vdW-DF2, 7 differences between them of over 0.2 eV (0.61 on average) were 25% off, and 100% had the right sign. So rev-vdW-DF2 missed our pass mark (0.2 eV and 25%, with differences under 50% off and 85% right in sign). Trends between faces are barely tested. No measured case had a halogen, a precursor or a large ligand, or was on Mo or a compound.", "A random 75 early fragments were searched again, about three times as hard and from another seed. In rev-vdW-DF2 that found a state over 0.1 eV lower (3% of a mean formation energy) in 6 of them, by at most 0.8 eV. The larger ones among them had had about 50 to 65 starts on PET-MAD, where later ones have 112."], "formation_energy_eV": {"reaction": "NH3(g) → NH2* + 0.5 H2(g)", "rev-vdW-DF2": -1.04, "r²SCAN+rVV10": -1.2, "optB88-vdW": -1.08, "RPBE": -0.68, "range": "0.52 eV, 52% of their mean size (0.16 eV without RPBE)", "signs": "agree"}, "in_rev-vdW-DF2": {"bonded": "N to 1 Si", "bonds_to_the_slab_Å": {"N1–Si(s)": [1.72]}, "own_bonds_Å": {"N1–H2": 1.02, "N1–H3": 1.02}, "bader_charge_e": -0.72, "bader_charges_e": {"N1": -1.5, "H2": 0.38, "H3": 0.39}, "work_function_eV": {"clean": 4.92, "with_it": 4.53}, "largest_move_of_a_slab_atom_Å": 0.12, "poses_and_their_eV_above_it_on_the_structures_mesh": [["N to 1 Si", 0.0], ["N to 2 Si", 0.1], ["N to 1 Ni and 1 Si", 0.26]], "structure_Å": "N1 0.00 0.00 1.73; H2 -0.72 -0.61 2.12; H3 0.62 0.39 2.43; Si(s) 0.37 0.06 0.05"}, "run_times": ["a search for a fragment's poses with the learned potential PET-MAD (93 atoms): 218 s on 16 vCPUs (AMD EPYC).", "relaxations with a learned potential, and not DFT (93 atoms): 9 s on one shared H100.", "rev-vdW-DF2 relaxation of a slab, 6 runs (90 to 93 atoms): 40 to 212 s each on 16 vCPUs (AMD EPYC).", "rev-vdW-DF2 single point on a slab, with a search for lower electronic states, 3 runs (90 to 93 atoms): 27 to 337 s each on 16 vCPUs (AMD EPYC).", "r²SCAN+rVV10 single point on a slab, with a search for lower electronic states, 2 runs (90 to 93 atoms): 126 to 225 s each on 16 vCPUs (AMD EPYC).", "optB88-vdW single point on a slab, with a search for lower electronic states, 2 runs (90 to 93 atoms): 44 to 86 s each on 16 vCPUs (AMD EPYC).", "RPBE single point on a slab, with a search for lower electronic states, 2 runs (90 to 93 atoms): 29 to 58 s each on 16 vCPUs (AMD EPYC).", "rev-vdW-DF2 force constants of an adsorbate by finite differences in the DFT code (93 atoms): 522 s on 16 vCPUs (AMD EPYC)."]}